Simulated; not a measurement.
{"formula": "Lu3CuO6", "space_group": "P-1", "property": "lattice thermal conductivity", "of": {"temperature_K": 300}, "method": {"name": "the phonons' Boltzmann equation with three-phonon, four-phonon and isotope scattering, and wave-like tunnelling between branches, on forces from r²SCAN", "program": "The DFT code, phono3py 4.13 and FourPhonon 1.3, with our own scripts for the force constants", "known_error": "In our test of r²SCAN near 300 K on 44 crystals that are bonded in three dimensions, it lay typically 13% above single crystals' measured values and 50% above polycrystals', and one in ten was off by a factor of 2."}, "notes": ["The crystal is taken as perfectly ordered, and any mixing of its elements on one kind of site, as in a solid solution, would usually lower the conductivity, and greatly if their masses differ widely.", "The conductivity is a mean over directions, for the perfect lattice as it is at 0 K, whether or not that survives to this temperature.", "The force constants were fitted to the forces in 142 randomly displaced supercells, with Born charges found by perturbation theory with r²SCAN.", "The strongest bonds set the cubic forces' share, which says little of a loosely held atom.", "The carriers' medians are weighted by the heat that each mode carries, and that of the free path needn't be the product of the other two. These medians follow whichever modes still carry the heat, so more scattering can raise them.", "Branches are counted from the lowest at each wavevector.", "The phonons' mesh has 945 wavevectors, and a listed mode's share of the heat is that of all its equivalent wavevectors together. The modes nearest Γ also stand for the longer waves that the mesh misses, so their shares, and those of the lowest frequencies, depend on the mesh.", "Tunnelling between branches is in the conductivity, and is left out of the shares of the heat and of the medians.", "The grains' walls are taken to scatter every phonon. The values by axis within one grain have the bulk crystal's tunnelling.", "An element's sites are numbered in the order in which the structure lists them.", "Wavevectors q are in the reciprocal axes of the conventional cell.", "The remaining notes are on the crystal's structure and ground state.", "In our tests on oxides and fluorides of Cu or Ag that is beyond divalent, the gap in r²SCAN was typically 45 to 65% narrower than HSE06's, which may itself be too wide."], "structure": {"cell": {"a": 3.459, "b": 5.314, "c": 6.786, "alpha": 90.28, "beta": 102.15, "gamma": 91.86}, "sites": [["Lu", "1a", 0, 0, 0], ["Lu", "2i", 0.3912, 0.4658, 0.7314], ["Cu", "1b", 0, 0, 0.5], ["O", "2i", 0.1253, 0.8111, 0.2967], ["O", "2i", 0.155, 0.3019, 0.3939], ["O", "2i", 0.4742, 0.7417, 0.9729]], "relaxed_in": "r²SCAN", "starting_structure": "a calculated one, made by putting other elements into a structure from the Materials Project or the Crystallography Open Database and relaxing it with the learned potential PET-OMat"}, "values": {"conductivity_W_per_m_K": 7.4, "conductivity_by_axis_W_per_m_K": {"a": 8.7, "b": 7.1, "c": 6.4}, "principal_conductivities_W_per_m_K": [6.2, 7.2, 8.8], "isotopically_pure_conductivity_W_per_m_K": 7.4, "conductivity_in_100_nm_grains_W_per_m_K": 4.1, "conductivity_by_axis_within_one_100_nm_grain_W_per_m_K": {"a": 4.7, "b": 3.9, "c": 3.7}, "frequency_below_which_heat_is_carried_in_100_nm_grains_cm-1": {"50%": 88, "90%": 324}, "percent_of_heat_by_the_lowest_three_branches_in_100_nm_grains": 55, "lattice_thermal_diffusivity_mm2_per_s": 2.8, "isochoric_heat_capacity_MJ_per_m3_K": 2.69, "heat_carriers": {"median_free_path_nm": 82, "median_speed_km_per_s": 2.7, "median_lifetime_ps": 31, "percent_of_heat_capacity_that_carries_half_the_heat": 0.34}, "frequency_below_which_heat_is_carried_cm-1": {"50%": 44, "90%": 155}, "percent_of_heat_by_frequency_cm-1": {"0 to 50": 57, "50 to 100": 20, "100 to 150": 13, "150 to 200": 4, "200 to 250": 1, "250 to 300": 0, "300 to 350": 1, "over 350": 5}, "percent_of_heat_by_branch": {"1": 20, "2": 35, "3": 19, "4": 6, "5": 3, "6": 4, "7 to 30": 13}, "modes_that_carry_the_most_heat": [{"branch": 3, "at": "q = (1/15, 0, 0)", "equivalent_wavevectors": 2, "frequency_cm-1": 34, "speed_km_per_s": 5.1, "lifetime_ps": 110, "percent_of_heat": 4.8}, {"branch": 2, "at": "q = (1/15, 0, 0)", "equivalent_wavevectors": 2, "frequency_cm-1": 20, "speed_km_per_s": 3.3, "lifetime_ps": 180, "percent_of_heat": 3.4}, {"branch": 2, "at": "q = (0, 0, 1/7)", "equivalent_wavevectors": 2, "frequency_cm-1": 23, "speed_km_per_s": 3.3, "lifetime_ps": 140, "percent_of_heat": 2.8}, {"branch": 3, "at": "q = (0, 1/9, 0)", "equivalent_wavevectors": 2, "frequency_cm-1": 44, "speed_km_per_s": 6.0, "lifetime_ps": 40, "percent_of_heat": 2.8}, {"branch": 1, "at": "q = (1/15, 0, 0)", "equivalent_wavevectors": 2, "frequency_cm-1": 15, "speed_km_per_s": 2.5, "lifetime_ps": 260, "percent_of_heat": 2.7}, {"branch": 1, "at": "q = (0, 1/9, 0)", "equivalent_wavevectors": 2, "frequency_cm-1": 16, "speed_km_per_s": 2.4, "lifetime_ps": 240, "percent_of_heat": 2.6}, {"branch": 2, "at": "q = (1/15, −1/9, 0)", "equivalent_wavevectors": 2, "frequency_cm-1": 31, "speed_km_per_s": 3.2, "lifetime_ps": 150, "percent_of_heat": 2.5}, {"branch": 2, "at": "q = (1/15, 1/9, 0)", "equivalent_wavevectors": 2, "frequency_cm-1": 31, "speed_km_per_s": 3.4, "lifetime_ps": 130, "percent_of_heat": 2.3}], "heat_capacity_weighted_anharmonic_linewidth_percent_of_frequency": 2.6, "cubic_forces_at_classical_thermal_displacements_percent_of_harmonic": 15, "four_phonon_percent_of_heat_carrying_phonons_scattering": 8, "tunnelling_percent_of_conductivity": 4}, "ground_state": {"method": "r²SCAN", "program": "dft", "energy_above_hull_meV_per_atom": 25, "magnetic_order": "none"}, "notes_on_the_results": {"notes": ["The direction of the lowest principal value lies 20° from the normal to a and b.", "The conductivity would be 11% higher without four-phonon scattering, and unchanged in the relaxation-time approximation.", "Our own correction for the longest sound waves, which phono3py's mesh samples poorly, gives 17% of the conductivity.", "Tunnelling isn't calculated again for the mean values without four-phonon scattering, with one isotope of each element and in grains, but is held at 0.32 W/(m K).", "By the fitted force constants, the lowest optical mode at Γ is 82 cm⁻¹, with 79% of its kinetic energy on Lu (64% on Lu1 and 15% on Lu2) and 15% on O; and the lowest mode of the waves that double the cell, at q = (1/2, 0, 1/2), is 24 cm⁻¹, with 91% of its kinetic energy on Lu (87% on Lu1). Under 40 cm⁻¹ the fit can be off by tens of cm⁻¹, and can hide a weak instability.", "A separate calculation of its harmonic spectrum, by frozen waves, found no imaginary mode at its own wavevectors."]}, "run_times": {"this_property": ["Drawing of randomly displaced supercells: 2 s on 4 vCPUs (AMD EPYC).", "r²SCAN single point, 90 runs: from 17 s (40 atoms, 2×2×2 k-mesh) to 67 s (50 atoms, 2×2×2 k-mesh) on 4 vCPUs (AMD EPYC), summing to 54 min.", "r²SCAN single point, 56 runs: from 13 s (50 atoms, 10 k-points) to 34 s (50 atoms, 3×3×3 k-mesh) on 16 vCPUs (AMD EPYC), summing to 17 min.", "r²SCAN DFPT permittivity and Born charges with their ground state (10 atoms, 192 k-points, further k-points of its own for the field's response): 51 s on 16 vCPUs (AMD EPYC).", "phono3py and FourPhonon, phonon Boltzmann transport with three-phonon scattering and randomly sampled four-phonon processes, after a fit of force constants to given forces (10 atoms, 945 three-phonon q-points): 9.6 min on 16 vCPUs (Intel Xeon).", "Together these used 11 vCPU-hours."]}}